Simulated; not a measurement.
{"formula": "K6U5V2O23", "space_group": "P2_1/c", "property": "spin–orbit splittings at the band edges", "method": {"name": "r²SCAN with spin–orbit coupling", "program": "dft", "known_error": "In our tests on 11 semiconductors with no atom heavier than tellurium, r²SCAN's split-off energies were typically 5% under the measured ones (in Carrier and Wei, arXiv:cond-mat/0403409), while its gaps are usually too narrow, and its spin splittings have had only one test against measurement (Sakano et al., arXiv:1205.3005)."}, "notes": ["The bands, and so the gap, were made self-consistent with spin–orbit coupling, with no atom moved.", "The crystal has an inversion, which with time reversal keeps every level twofold, so no band's spins are split.", "Coordinates of k are in the reciprocal axes of the conventional cell.", "The remaining notes are on the crystal's structure and ground state.", "Where empty 5f levels set the gap, that in r²SCAN can be far narrower than a hybrid functional's, and we haven't tested it against measurement.", "With spin–orbit coupling a gap in r²SCAN is usually too narrow, so it needn't be nearer the real one than the gap without."], "caution": "The crystal's structure or ground state is in some doubt; see the notes after the results.", "values": {"r²SCAN_gap_without_the_coupling_eV": 2.13, "r²SCAN_gap_with_the_coupling_eV": 1.76, "valence_top_at": "Γ", "conduction_bottom_at": "near k = (0.42, 0.5, −0.08)", "valence_spin_splitting_meV": 0, "valence_spin_splitting_coefficient_α_eV_Å": 0, "conduction_spin_splitting_meV": 0, "conduction_spin_splitting_coefficient_α_eV_Å": 0}, "structure": {"cell": {"a": 6.925, "b": 24.892, "c": 7.17, "beta": 99.08}, "sites": [["K", "4e", 0.2844, 0.2035, 0.7264], ["K", "4e", 0.3678, 0.1134, 0.2304], ["K", "4e", 0.454, 0.0386, 0.7342], ["U", "2a", 0, 0, 0], ["U", "4e", 0.0923, 0.5816, 0.0147], ["U", "4e", 0.1555, 0.6425, 0.5293], ["V", "4e", 0.2865, 0.7032, 0.0468], ["O", "2c", 0, 0, 0.5], ["O", "4e", 0.0618, 0.5712, 0.3266], ["O", "4e", 0.0978, 0.5679, 0.7], ["O", "4e", 0.103, 0.1608, 0.9982], ["O", "4e", 0.1617, 0.1071, 0.5348], ["O", "4e", 0.191, 0.7342, 0.5386], ["O", "4e", 0.1898, 0.664, 0.8522], ["O", "4e", 0.21, 0.6623, 0.218], ["O", "4e", 0.2595, 0.0215, 0.0258], ["O", "4e", 0.351, 0.5592, 0.0611], ["O", "4e", 0.4196, 0.6285, 0.5698], ["O", "4e", 0.4712, 0.2069, 0.4245]], "relaxed_in": "r²SCAN", "starting_structure": "a measured one from the Crystallography Open Database"}, "ground_state": {"method": "r²SCAN", "program": "dft", "energy_above_hull_meV_per_atom": 0, "magnetic_order": "none"}, "notes_on_the_results": {"notes": ["Without the coupling, neither edge is a threefold level that lies clear of the other bands, so no split-off energy is given.", "The remaining notes are on the crystal's structure and ground state.", "The ground state's band edges weren't searched for again with spin–orbit coupling, so its gap with that may be too wide."]}, "run_times": {"this_property": ["r²SCAN+SOC single point with band energies (72 atoms, 12 k-points, with a search for the band edges over many further k-points): 2.4 min on 16 vCPUs (Intel Xeon)."]}}